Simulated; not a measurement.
{"formula": "V(PO4)F", "space_group": "P-1", "property": "refractive index and optical absorption", "method": {"name": "r²SCAN+U by independent particles, moved to HSE06's gap, without excitons, local fields, phonons or spin–orbit coupling", "program": "dft", "known_error": "We have no test on magnets, and in our tests on 54 other crystals with direct gaps over 1.2 eV, it missed the refractive index measured below the gap by 3% on average."}, "notes": ["The onsets share the error of HSE06's gap. In our tests on seven magnetic oxides of Ti or V, HSE06's gap was 0.9 to 2.2 eV wider than the measured one.", "The remaining notes are on the crystal's structure and ground state.", "r²SCAN+U can choose the wrong magnetic order, or give one to a crystal that really has none.", "A U can give moments to a compound with one d electron that really has none, as it does the metal SrVO₃, and VO₂, whose ions really pair."], "caution": "Some of these results are doubtful; see the notes after them.", "values": {"refractive_index_at_long_wavelengths": 1.94, "electronic_permittivity": 3.75, "refractive_index_at_589_nm": 2.03, "refractive_index_at_589_nm_by_polarisation": {"at 60° from a": 1.85, "at 15° from b": 2.06, "at 30° from a": 2.15}, "birefringence_at_long_wavelengths": 0.254, "birefringence_at_589_nm": 0.3, "abbe_number": 11, "onset_of_direct_absorption_at_1_per_μm_eV": 2.95, "onset_above_band_gap_eV": 0.11, "onset_of_direct_absorption_at_10_per_μm_eV": 3.13, "direct_absorption_at_589_nm_per_μm": 0, "efficiency_of_an_ideal_solar_cell_0.5_μm_thick_by_direct_absorption_percent": 5.1}, "structure": {"cell": {"a": 5.107, "b": 5.133, "c": 7.234, "alpha": 108.01, "beta": 109.4, "gamma": 94.69}, "sites": [["V", "1a", 0, 0, 0], ["V", "1h", 0.5, 0.5, 0.5], ["P", "2i", 0.1221, 0.4253, 0.7613], ["O", "2i", 0.1614, 0.2696, 0.9123], ["O", "2i", 0.1745, 0.6616, 0.4092], ["O", "2i", 0.1874, 0.7447, 0.8867], ["O", "2i", 0.3436, 0.3708, 0.6592], ["F", "2i", 0.32, 0.1509, 0.2658]], "relaxed_in": "r²SCAN+U (U = 1 eV on V)", "starting_structure": "a calculated one from the Alexandria database"}, "ground_state": {"method": "r²SCAN+U", "program": "dft", "energy_above_hull_meV_per_atom": 6, "magnetic_order": "ferromagnetic"}, "notes_on_the_results": {"notes": ["Every transition is moved up by 1.58 eV, which makes the least direct gap 2.84 eV, as in HSE06. That is also its band gap.", "The transition across r²SCAN+U's least direct gap, at Γ, is forbidden or nearly so: its Kane energy 2|p|²/m is under 0.01 eV. No transition at that point up to 3.0 eV higher has a mean Kane energy of 1 eV.", "Some polarisation reaches 1 per μm at 2.89 eV, and at 2.99 eV all of them do, a spread of 0.10 eV. The first polarisation lies at 39° from a and the last at 25° from c, 83° apart.", "Up to 10 eV, the mean ε₂, smoothed, has peaks of 1.4 at 3.2 eV, 3.4 at 4.4 eV and 3.9 at 5.2 eV.", "Sunlight (AM1.5G) offers 2.8 mA/cm² above the band gap of 2.84 eV, of which a film 500 nm thick on a mirror, with no reflection at its front, absorbs 2.2. With only the radiative loss of a perfect absorber with that gap, a film's efficiency would be 5.1%. That is as uncertain as the absorption near the edge.", "The shift exceeds the gap that it corrects, so the strength of the absorption near the edge is uncertain. Where that absorption is strong, the index is uncertain too, even at long wavelengths. In a magnet one shift for all transitions is crude, and those within an ion's own shell, which colour many such crystals, are missing.", "The remaining notes are on the crystal's structure and ground state.", "The crystal lies 6 meV per atom above another structure of this formula, one from the Materials Project in space group C2/c."]}, "run_times": {"this_property": ["HSE06 single point with band energies (14 atoms, 48 k-points, bands at 6 k-points, spin-polarised): 46 s on 16 vCPUs (AMD EPYC).", "r²SCAN+U single point with independent-particle optics, 2 runs (14 atoms, 336 k-points, spin-polarised): 78 s (1 k-point for the optics, 28 empty bands) and 10 min (49 empty bands) on 16 vCPUs (AMD EPYC).", "Together these used 3.2 vCPU-hours."]}}